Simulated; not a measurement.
{"formula": "Sc6S5", "space_group": "C2/m", "property": "surface energy and work function", "of": {"face": "(0 0 1)", "termination": "half a plane of S, with 3 Sc at 1.50 Å beneath it as cut"}, "method": {"name": "r²SCAN on a slab", "program": "dft", "known_error": "In our r²SCAN tests, work functions were 0.2 eV too low on average and up to 0.7 (37 faces of 16 crystals), and five elements' mean surface energies within 21% of measurement; compounds' are untested."}, "notes": ["The surface stress is rough: in our test on one face of a metal, it went from 0.8 to 1.9 N/m with the mesh and the thickness.", "The cut leaves half of one plane on each side, and a face that ends in a whole plane can have very different values.", "The slab is bare and stoichiometric. A learned potential (PET-OMat) chose its cut and starting positions, from which r²SCAN relaxed it. A reconstruction may have been missed, and no other thickness was tried."], "values": {"surface_energy_J_per_m2": 1.3, "work_function_eV": 4.31, "tensile_surface_stress_averaged_over_directions_N_per_m": 1.4, "outer_atoms_move_out_from_slab_middle_A": {"S": 0.02}}, "structure": {"cell": {"a": 6.312, "b": 10.92, "c": 6.319, "beta": 109.5}, "sites": [["Sc", "4i", 0.2441, 0, 0.7555], ["Sc", "8j", 0.2467, 0.1697, 0.2488], ["S", "2a", 0, 0, 0], ["S", "4g", 0, 0.3334, 0], ["S", "4h", 0, 0.1663, 0.5]], "relaxed_in": "r²SCAN", "starting_structure": "a calculated one from the Alexandria database", "slab": {"atoms": 22, "thickness_A": 11.9, "surface_cell": {"a": 6.31, "b": 6.31, "gamma": 119.9}}}, "ground_state": {"method": "r²SCAN", "program": "dft", "energy_above_hull_meV_per_atom": 4, "magnetic_order": "none"}, "notes_on_the_results": {"notes": ["The cut breaks 17.4 Sc–S (2.57 Å) and 14.5 Sc–Sc (3.62 to 3.68 Å) bonds per nm², for the two new faces together.", "Another cut of this face gives 1.38 J/m², as the mean of its two sides."]}, "run_times": {"this_property": ["The learned potential PET-OMat, first guess at the structure, which DFT may not use (11 atoms): 8 s on 4 vCPUs (AMD EPYC).", "The learned potential PET-OMat, screening and relaxations of candidate slabs, 3 runs (at most 112 atoms): from 25 s (1 face) to 2.3 min (17 faces) on 16 vCPUs (Intel Xeon), summing to 3.4 min.", "r²SCAN relaxation in a fixed cell, 4 runs (cell with vacuum): from 23 s (22 atoms, 36 k-points, 4 steps) to 71 s (44 atoms, 20 k-points, 4 steps) on 16 vCPUs (AMD EPYC), summing to 2.7 min.", "r²SCAN single point, 6 runs: from 17 s (11 atoms, 891 k-points) to 62 s (44 atoms, 42 k-points, cell with vacuum) on 16 vCPUs (AMD EPYC), summing to 3.7 min.", "r²SCAN single point (11 atoms, 1,040 k-points): 84 s on 4 vCPUs (Intel Xeon 6975P-C).", "Together these used 2.7 vCPU-hours.", "These runs were for 4 cuts of its faces together."]}}